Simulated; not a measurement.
{"formula": "Zn2MoO4(TeO3)", "space_group": "P2_1", "property": "relaxed structure and ground state", "method": {"name": "vdW-DF-cx", "program": "VASP 6.6.1", "in_general": "The crystal is relaxed with density functional theory in VASP, a plane-wave PAW code, using vdW-DF-cx, a nonlocal van der Waals functional, with spin. DFT starts from a learned potential's guess (PET-MAD or PET-OMat) where that lies near the starting structure, and from the starting structure too where the guess goes far. A few collinear magnetic orders are tried wherever a moment survives, and the relaxation keeps the starting symmetry unless such an order lowers it. All this is at 0 K, for perfectly ordered crystals, without zero-point energy, spin–orbit coupling or a Hubbard U. VASP gives the energies, forces and stresses, and our own optimiser moves the atoms and the cell, with the stress corrected for the finite cutoff."}, "values": {"volume_Å3_per_atom": 14.01, "density_g_per_cm3": 5.02, "formation_energy_eV_per_atom": -1.593, "band_gap_eV": 3.29, "least_direct_gap_eV": 3.36, "magnetic_order": "none"}, "structure": {"cell": {"a": 5.166, "b": 8.373, "c": 7.222, "beta": 99.27}, "sites": [["Zn", "2a", 0.0209, 0, 0.2594], ["Zn", "2a", 0.4492, 0.1811, 0.989], ["Mo", "2a", 0.424, 0.673, 0.487], ["Te", "2a", 0.0133, 0.894, 0.8498], ["O", "2a", 0.1878, 0.3503, 0.9557], ["O", "2a", 0.2084, 0.6996, 0.8602], ["O", "2a", 0.2288, 0.516, 0.5527], ["O", "2a", 0.2393, 0.851, 0.4532], ["O", "2a", 0.2558, 0.9899, 0.0483], ["O", "2a", 0.2832, 0.1995, 0.342], ["O", "2a", 0.4955, 0.1148, 0.733]], "relaxed_in": "vdW-DF-cx", "starting_structure": "a measured one from the Crystallography Open Database", "before_relaxation": {"space_group": "P2_1", "cell": {"a": 5.178, "b": 8.409, "c": 7.241, "beta": 99.35}, "sites": [["Zn", "2a", 0.022, 0, 0.2605], ["Zn", "2a", 0.4488, 0.1796, 0.9894], ["Mo", "2a", 0.4222, 0.6718, 0.4842], ["Te", "2a", 0.0161, 0.8909, 0.855], ["O", "2a", 0.1885, 0.3497, 0.9567], ["O", "2a", 0.2038, 0.6986, 0.8655], ["O", "2a", 0.2233, 0.5185, 0.551], ["O", "2a", 0.2439, 0.848, 0.4499], ["O", "2a", 0.2551, 0.9883, 0.0461], ["O", "2a", 0.2916, 0.1963, 0.3427], ["O", "2a", 0.4939, 0.1125, 0.7319]]}}, "measured": ["Measured at 293 K: a = 5.178 Å, b = 8.409 Å, c = 7.241 Å and β = 99.35° (Nguyen et al., Inorganic Chemistry, 2011; COD 4325287). The relaxed volume is 0.9% smaller. In the measured cell, the relaxed fractional coordinates put every atom within 0.05 Å of its measured place."], "notes_on_the_results": {"notes": ["Relaxed Zn₂MoO₄(TeO₃): space group P2_1, 22 atoms in the primitive cell, 14.01 Å³ per atom, 5.02 g/cm³", "Neighbours: Zn1 has 6 O at 2.02 to 2.17 Å [ZnO₆ octahedron, angles 74 to 107°]. Zn2 has 4 O at 1.93 to 1.98 Å [ZnO₄ tetrahedron, angles 97 to 125°]. Mo has 4 O (3 at 1.77 and 1 at 1.81 Å) [MoO₄ tetrahedron, angles 105 to 111°]. Te has 3 O (2 at 1.91 and 1 at 1.92 Å) [TeO₃ trigonal pyramid]. O1, O2 and O5 have 1 Te at 1.91 to 1.92 Å and 2 Zn at 1.93 to 2.15 Å. O3, O4, O6 and O7 have 1 Mo at 1.77 to 1.81 Å and 1 Zn at 1.98 to 2.17 Å (Mo–O–Zn 121 to 147°). The shortest Zn–Mo distance is 3.46 Å and Zn–Zn 3.52 Å.", "Formation energy: −1.593 eV per atom, from hcp Zn (space group P6_3/mmc), bcc Mo (space group Im-3m), trigonal Te (space group P3_121) and O₂ molecules.", "Magnetism: no moments survive from a start with parallel spins.", "Band gap (vdW-DF-cx): 3.29 eV, indirect, from a point near k = (0, 0.33, 0) to Γ. At their nearest, the two edges' k-points lie 0.25 Å⁻¹ apart. The least direct gap is 3.36 eV, at a point near k = (0.02, 0.21, 0). Here k is in the reciprocal axes of the conventional cell."]}, "run_times": {"this_calculation": ["The learned potential PET-MAD, first guess at the structure, which DFT may not use (22 atoms): 12 s on 4 vCPUs (AMD EPYC).", "VASP, vdW-DF-cx single point, 2 runs (22 atoms): 2.1 min (20 k-points, spin-polarised, light settings) and 3.0 min (72 k-points) on 32 vCPUs.", "The learned potential PET-OMat, finite-difference Hessian to precondition DFT's relaxation (22 atoms): 13 s on 4 vCPUs (AMD EPYC).", "VASP, vdW-DF-cx relaxation (22 atoms, 20 k-points, 4 steps): 2.9 min on 32 vCPUs (AMD EPYC).", "VASP, vdW-DF-cx single point with band energies (22 atoms, 36 k-points, bands at 138 k-points): 5.3 min on 32 vCPUs (AMD EPYC).", "Together these used 7.1 vCPU-hours."]}}